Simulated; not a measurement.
{"formula": "La4Ga3Sn", "space_group": "Pmm2", "property": "relaxed structure and formation energy", "method": {"name": "r²SCAN", "program": "dft", "known_error": "On alloys and other crystals with few anions or none in our tests, it missed measured formation enthalpies by 0.05 eV per atom and volumes by 1.5% on average. Its competing phases and elements may have used any of our builds. Put on one zero, their energies agreed within 0.13 meV per atom in nine of ten, but about one magnetic run in fifty ended in another state."}, "notes": ["A learned potential took the relaxation's first steps, and DFT finished it. No distortion of lower symmetry was looked for, except any that an order of spins or orbitals brings, so the crystal may be unstable against one.", "The values with spin–orbit coupling rest on a further run, with no atom moved and the spins started along c. All the others leave it out.", "The hull is built from a list of measured and predicted phases of these elements, in the same method. Most of those were relaxed by a learned potential and then loosely by DFT, which in a few left the potential's cell as it was.", "The states at the Fermi level are averaged over about 0.1 eV.", "A label such as La1 counts that element's sites, in the structure's order.", "The formation energy is relative to double hcp La, α-Ga and grey Sn.", "Our list of phases has no other structure of this formula, so none was compared.", "r²SCAN puts grey tin, the reference for Sn, about 0.1 eV per atom too far below white tin, the metal (against the real difference in Mehl et al., arXiv:2010.07168). So a metal's formation energy can be about 0.1 eV too high for each Sn atom, as our fit to measured intermetallics also finds, with a wide scatter. That changes its energy above the hull only where elemental Sn is a competing phase.", "r²SCAN can give a metal moments that are too large, or that the real one lacks, and can choose the wrong order."], "caution": "Some of these results are doubtful; see the notes after them.", "values": {"formation_energy_eV_per_atom": -0.756, "energy_above_hull_meV_per_atom": 21, "cohesive_energy_eV_per_atom": 4.19, "band_gap_eV": 0.0, "states_at_fermi_level_per_eV_per_atom": 0.6, "unenhanced_sommerfeld_coefficient_mJ_per_K2_per_mol_of_atoms": 1.42, "density_g_per_cm3": 6.26, "volume_Å3_per_atom": 29.3, "magnetic_order": "antiferromagnetic", "kind_of_order_is_decided_in_this_method": false, "net_moment_μB_per_formula_unit": 0.0, "formation_energy_with_spin_orbit_eV_per_atom": -0.758, "band_gap_with_spin_orbit_eV": 0.0, "states_at_fermi_level_with_spin_orbit_per_eV_per_atom": 0.61, "dimensions_of_bonding": 3, "is_polar": true, "nearest_neighbours_Å": {"Ga–Ga": 2.67, "Ga–Sn": 2.78, "La–Ga": 3.27, "La–Sn": 3.3}, "neighbours": {"La1": "4 Sn at 3.30 Å, 3 Ga (1 at 3.36 and 2 at 3.52 Å) and 6 La (2 at 4.03 and 4 at 4.08 Å)", "La2": "7 Ga (4 at 3.27, 2 at 3.30 and 1 at 3.31 Å) and 6 La (2 at 3.81 and 4 at 4.07 Å)", "La3": "5 Ga (4 at 3.27 and 1 at 3.33 Å), 2 Sn at 3.42 Å and 6 La (2 at 4.03 and 4 at 4.07 Å)", "La4": "6 Ga (4 at 3.28 and 2 at 3.32 Å), 1 Sn at 3.45 Å and 6 La (2 at 3.81 and 4 at 4.08 Å)", "Ga1 and Ga3": "2 Ga at 2.67 Å (108° apart) and 7 La at 3.27 to 3.36 Å", "Ga2": "2 Sn at 2.78 Å (102° apart) and 7 La (4 at 3.27, 1 at 3.31 and 2 at 3.52 Å)", "Sn": "2 Ga at 2.78 Å (102° apart) and 7 La (4 at 3.30, 2 at 3.42 and 1 at 3.45 Å)"}, "lowest_mixture_of_other_formulas": [{"formula": "LaGa", "space_group": "Cmcm", "share_of_atoms": 0.5, "formation_energy_eV_per_atom": -0.69, "structure_is_from": "the Materials Project"}, {"formula": "La4Sn3", "space_group": "I-43d", "share_of_atoms": 0.292, "formation_energy_eV_per_atom": -0.931, "structure_is_by_analogy": true}, {"formula": "La2Ga3", "space_group": "Cmcm", "share_of_atoms": 0.208, "formation_energy_eV_per_atom": -0.768, "structure_is_from": "Alexandria"}], "energy_above_that_mixture_meV_per_atom": 21}, "structure": {"cell": {"a": 4.319, "b": 4.657, "c": 11.653}, "sites": [["La", "1a", 0, 0, 0], ["La", "1b", 0, 0.5, 0.4892], ["La", "1c", 0.5, 0, 0.7082], ["La", "1d", 0.5, 0.5, 0.2193], ["Ga", "1a", 0, 0, 0.2882], ["Ga", "1b", 0, 0.5, 0.7735], ["Ga", "1c", 0.5, 0, 0.4223], ["Sn", "1d", 0.5, 0.5, 0.9231]], "relaxed_in": "r²SCAN", "before_relaxation": {"source": "a calculated one from the Alexandria database", "space_group": "Pmm2", "cell": {"a": 4.308, "b": 4.644, "c": 11.684}, "sites": [["La", "1a", 0, 0, 0], ["La", "1b", 0, 0.5, 0.4913], ["La", "1c", 0.5, 0, 0.7072], ["La", "1d", 0.5, 0.5, 0.2224], ["Ga", "1a", 0, 0, 0.2864], ["Ga", "1b", 0, 0.5, 0.773], ["Ga", "1c", 0.5, 0, 0.4232], ["Sn", "1d", 0.5, 0.5, 0.9263]]}}, "notes_on_the_results": {"notes": ["The relaxed crystal is itself among the listed phases, one from Alexandria.", "The magnetic order is undecided, since the lowest states are too close to rank with confidence."]}, "run_times": {"relaxation_and_ground_state": ["The learned potential PET-MAD, first guess at the structure, which DFT may not use (8 atoms): 12 s on 4 vCPUs (AMD EPYC).", "r²SCAN single point, 4 runs (8 atoms): from 12 s (128 k-points, light settings) to 52 s (224 k-points, spin-polarised, light settings) on 4 vCPUs, summing to 2.4 min.", "r²SCAN single point, 12 runs (spin-polarised): from 8 s (16 atoms, 64 k-points, light settings) to 1.7 min (32 atoms, 56 k-points, light settings) on 16 vCPUs, summing to 7.9 min.", "r²SCAN relaxation (8 atoms, 168 k-points, spin-polarised, 6 steps): 78 s on 16 vCPUs (Intel Xeon).", "r²SCAN single point with band energies (16 atoms, 216 k-points, bands at 116 k-points, spin-polarised): 97 s on 16 vCPUs (AMD EPYC).", "r²SCAN single point with density of states (16 atoms, 50 k-points, 400-point k-mesh for the density of states, spin-polarised): 97 s on 16 vCPUs (Intel Xeon).", "r²SCAN+SOC single point with density of states (16 atoms, 50 k-points, 400-point k-mesh for the density of states): 2.3 min on 16 vCPUs (AMD EPYC).", "Together these used 4.1 vCPU-hours."]}}